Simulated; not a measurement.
{"formula": "La2RhPt6B", "space_group": "R-3m", "property": "plasma frequency and Fermi velocity", "method": {"name": "r²SCAN", "program": "The DFT code and BoltzTraP2 26.3.1", "known_error": "In our tests on 28 metals, its plasma frequencies missed the measured ones by 13% in the median and were mostly too high, most of all in the magnets Fe and FeSn, at 1.7 and 2.6 times the measured."}, "notes": ["BoltzTraP2 interpolated the bands from 144 irreducible k-points. The sums over the Fermi surface are at 300 K, without spin–orbit coupling. The plasma frequency is Drude's, unscreened. All electrons are taken to have one mean free path λ, which isn't calculated. Correlations that make electrons heavier are left out."], "structure": {"cell": {"a": 5.634, "c": 20.239}, "sites": [["La", "6c", 0, 0, 0.2899], ["Rh", "3a", 0, 0, 0], ["Pt", "18h", 0.1589, 0.8411, 0.1067], ["B", "3b", 0, 0, 0.5]], "relaxed_in": "r²SCAN", "starting_structure": "a calculated one from the Alexandria database"}, "values": {"plasma_frequency_eV": 3.72, "rms_fermi_velocity_1e5_m_per_s": 4.06, "resistivity_times_mean_free_path_1e-16_ohm_m2": 15.5, "lowest_plasma_frequency_eV": 3.69, "highest_plasma_frequency_eV": 3.73, "resistivity_times_mean_free_path_along_best_axis_1e-16_ohm_m2": 15.0, "resistivity_times_mean_free_path_along_worst_axis_1e-16_ohm_m2": 15.8}, "ground_state": {"method": "r²SCAN", "program": "dft", "energy_above_hull_meV_per_atom": 92, "magnetic_order": "none"}, "notes_on_the_results": {"notes": ["The plasma frequency is 3.73 eV in the ab plane and 3.69 along c, with a root mean square of 3.72. On their own k-mesh, these sums have 0.60 states per eV and atom at the Fermi level.", "The resistivity times λ is 15.8 × 10⁻¹⁶ Ω m² in the ab plane and 15.0 along c, with a harmonic mean of 15.5."]}, "run_times": {"this_property": ["r²SCAN single point with band energies (10 atoms, 245 k-points, bands at 55 k-points): 25 s on 4 vCPUs (Intel Xeon).", "r²SCAN single point with band energies, 2 runs (10 atoms, 245 k-points): 13 s (bands at 144 k-points) and 28 s (bands at 320 k-points) on 16 vCPUs (Intel Xeon).", "BoltzTraP2, band interpolation and Boltzmann transport, 2 runs (10 atoms, 8 bands): 4 s (55 irreducible k-points) and 4 s (144 irreducible k-points) on 4 vCPUs (AMD EPYC).", "Together these used 13 vCPU-minutes."]}}